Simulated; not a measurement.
{"formula": "CdSe", "space_group": "F-43m", "property": "shifts of the vibrations at Γ with pressure", "method": {"name": "harmonic modes at Γ, from force constants by displacements in r²SCAN+rVV10, in cells with 2% less and more volume, with the shape and atoms relaxed", "program": "The DFT code, with our own scripts for the modes and their slopes", "known_error": "In our tests on 14 insulators without moments, half of 62 measured slopes, all under 10 cm⁻¹ per GPa, were met within 0.4, and nine in ten within 1.1."}, "notes": ["A Grüneisen parameter is −d ln ν/d ln V, and a slope is that times the frequency over the bulk modulus, both at zero pressure and 0 K.", "In our tests, two codes' Grüneisen parameters differed by up to 0.15 for lines above 170 cm⁻¹, and mostly by up to 0.4 for those from 90 to 150, and none under 90 was compared. For a line near 90 cm⁻¹ that pressure softens fast, they were −5.9 and −4.4.", "Polar modes are taken at their transverse frequencies."], "caution": "The crystal's structure or ground state is in some doubt; see the notes after the results.", "structure": {"cell": {"a": 6.101}, "sites": [["Cd", "4a", 0, 0, 0], ["Se", "4c", 0.25, 0.25, 0.25]], "relaxed_in": "r²SCAN+rVV10", "starting_structure": "a calculated one from the Materials Project"}, "values": {"highest_mode_slope_cm-1_per_GPa": 5.6, "highest_mode_gruneisen_parameter": 1.8, "least_gruneisen_parameter_of_modes_from_50_cm-1": 1.8, "modes": [{"frequency_cm-1": 168, "symmetry": "T2", "allowed_in": "Raman and infrared", "gruneisen_parameter": 1.8, "slope_cm-1_per_GPa": 5.6, "kinetic_energy_and_motion": "Se 59%, Cd 41%"}], "bulk_modulus_GPa": 54}, "measured": ["Measured on CdSe (P63mc): bulk modulus 55 GPa.", "Measured on CdSe (P63mc): bulk modulus 54 GPa (polycrystal, 298 K).", "Measured on CdSe (P63mc): bulk modulus 53 GPa."], "ground_state": {"method": "r²SCAN+rVV10", "program": "dft", "energy_above_hull_meV_per_atom": 0, "magnetic_order": "none"}, "notes_on_the_results": {"notes": ["A separate calculation of its harmonic spectrum, by frozen waves, found no imaginary mode at its own wavevectors.", "The remaining notes are on the crystal's structure and ground state.", "At its size, the gap in r²SCAN+rVV10 is typically 20 to 40% too narrow, by our tests, and can be under half the real one."]}, "run_times": {"this_property": ["r²SCAN+rVV10 relaxation in a fixed cell, 3 runs (2 atoms, 9×9×9 k-mesh, 1 step): 6 s each on 4 vCPUs (AMD EPYC), summing to 18 s.", "r²SCAN+rVV10 finite-difference Γ-point phonons with their ground state, 3 runs (2 atoms, 7×7×7 k-mesh): 10 to 13 s each on 4 vCPUs (AMD EPYC), summing to 34 s.", "Together these used 3.5 vCPU-minutes."]}}